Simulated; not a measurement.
{"formula": "Ca4PI5", "space_group": "C2/m", "property": "effective masses", "method": {"name": "r²SCAN+rVV10 without spin–orbit coupling or phonons, as the bare bands' conductivity masses, averaged over each edge's carriers at 300 K", "program": "The DFT code and BoltzTraP2 26.3.1", "known_error": "In our tests against HSE06 with spin–orbit coupling, r²SCAN's mean masses were 8% off for the electrons of 12 semiconductors and 13% off for the holes of nine, which were mostly too light."}, "notes": ["A carrier's mass is the harmonic mean over directions.", "The distance to the next band is the least at one k-point, among the states within 0.1 eV of the edge.", "Spin–orbit coupling on its heavy atoms can change the masses markedly.", "Coordinates of k are in the reciprocal axes of the conventional cell.", "The remaining notes are on the crystal's structure and ground state.", "The gap of a halide in r²SCAN+rVV10 is typically 25 to 35% too narrow, by our tests."], "structure": {"cell": {"a": 19.142, "b": 4.345, "c": 8.679, "beta": 103.62}, "sites": [["Ca", "4i", 0.1528, 0, 0.0838], ["Ca", "4i", 0.4982, 0, 0.7778], ["P", "2a", 0, 0, 0], ["I", "2c", 0, 0, 0.5], ["I", "4i", 0.3301, 0, 0.1692], ["I", "4i", 0.331, 0, 0.6575]], "relaxed_in": "r²SCAN+rVV10", "starting_structure": "a calculated one from the Alexandria database"}, "values": {"electron_mass_mₑ": 0.63, "electron_masses_by_direction_mₑ": {"along a": 0.55, "along b": 0.58, "normal to the ab plane": 0.8}, "electron_density_of_states_mass_mₑ": 1.3, "effective_density_of_conduction_states_at_300_K_per_cm3": 3.8e+19, "conduction_bottom_at": "zone-boundary point k = (0.5, 0.5, 0)", "distance_to_the_next_conduction_band_eV": 0.34, "hole_mass_mₑ": 1.2, "hole_masses_by_direction_mₑ": {"along b": 0.45, "at 3° from c": 5.0, "at 3° from the normal to the bc plane": 19}, "hole_density_of_states_mass_mₑ": 2.1, "effective_density_of_valence_states_at_300_K_per_cm3": 7.9e+19, "valence_top_at": "Γ", "distance_to_the_next_valence_band_eV": 0.13}, "ground_state": {"method": "r²SCAN+rVV10", "program": "dft", "energy_above_hull_meV_per_atom": 9, "magnetic_order": "none"}, "run_times": {"this_property": ["r²SCAN+rVV10 single point with band energies, 6 runs (10 atoms, 36 k-points): from 8 s (bands at 50 k-points) to 22 s (bands at 320 k-points) on 16 vCPUs (AMD EPYC), summing to 85 s.", "BoltzTraP2, band interpolation and Boltzmann transport (10 atoms, 5 bands, 581 irreducible k-points): 20 s on 4 vCPUs (Intel Xeon).", "Together these used 24 vCPU-minutes."]}}